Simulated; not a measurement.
{"material": "amorphous B₇₄H₁₈N₈ at 2.446 g/cm³", "family": "covalent amorphous films", "design": {"base": "B", "second": "N", "second_percent": 8, "third": "H", "third_percent": 18, "fourth": null, "fourth_percent": 0, "packing": 102}, "nominal_atomic_percent": {"B": 74.0, "H": 18.0, "N": 8.0}, "method": "One cell of this glass, which learned potentials quenched from the melt and DFT then relaxed. One cell's values scatter about the glass's. Springs hindered gas molecules from forming while it was hot, and where there is Si they also hinder any O from bonding to C or H. The density is an input. So fast a quench leaves far more dangling bonds than a real film has, and the composition may really crystallise or unmix. VASP then calculated the cells in r²SCAN+rVV10 at one k-point, without spin. A cell counts as relaxed if no force is over 0.15 eV/Å. A learned potential proposes how the ions follow a strain or a field, and directions in which it slides are pinned. That can leave one cell's modulus a fifth too high. The moduli are Voigt's averages, an upper bound. Neighbours are counted within 0.4 Å of the sum of their covalent radii but not across four-membered rings, and their means are over the atoms other than hydrogen. The mean bond length averages each kind of bond's median, and leaves out bonds to hydrogen. The formation energy is from the elements' crystals and molecules, whose runs had their own cutoff and k-meshes, with no correction. The electrons' responses are plain r²SCAN's. The spectrum is of independent electrons on a finer mesh, with the empty bands raised by HSE06's shift. The index is at 633 nm, from ε∞ in a finite field, with that spectrum's dispersion. A defect's absorption can pull a cell's index below √ε∞.", "check_against_measurements": {"summary": "Against measurements on deposited films, at their measured densities, this method's mean error, and its root-mean-square error in a change, were: Young's modulus 15% high and 31% (9 cases, and 4 with no value); index 31% high and 76% (10 cases, and 7 with no value); dielectric constant κ 4% low and 23% (13 cases, and 1 with no value). Over amorphous materials of all sorts, they were 1% high and 2% for 50 bond lengths, and 1% high and 13% for 53 coordination numbers. The index did no better than predicting no change. No formation energy or thermal conductivity was compared.", "properties": {"Young's modulus": {"bar": "missed, with an error in a change of 31%, against a bar of 22% and 143% for predicting no change", "least_change_taken_as_resolved": "37%"}, "dielectric constant κ": {"bar": "missed, with an error in a change of 23%, against a bar of 15% and 40% for predicting no change", "least_change_taken_as_resolved": "27%"}, "mean bond length": {"bar": "missed, with an error in a change of 2.7% among films, against a bar of 2% and 22% for predicting no change", "least_change_taken_as_resolved": "4%"}, "mean coordination number": {"bar": "missed, with an error in a change of 13% (15% among films), against a bar of 10% and 69% for predicting no change", "least_change_taken_as_resolved": "17%"}}, "failed": {"refractive index": "an error in a change of 76%, against a bar of 3.5% and 18% for predicting no change"}}, "atoms_in_the_cell": {"B": 84, "H": 21, "N": 9}, "density_g_per_cm3": 2.446, "youngs_modulus_gpa": 348.982, "mean_coordination": 5.753, "mean_bond_length_angstrom": 1.74, "formation_energy_ev_per_atom": 0.046, "pressure_gpa": 14.722, "bulk_modulus_gpa": 212.067, "shear_modulus_gpa": 142.357, "failures": [], "structure_from_the_learned_potential": {"cubic_cell_side_angstrom": 8.948, "positions_angstrom": {"B": [[8.716, 1.596, 7.912], [8.181, 1.036, 1.971], [5.614, 8.822, 2.058], [6.648, 1.175, 1.299], [7.215, 6.395, 3.68], [2.305, 7.37, 4.326], [4.014, 2.037, 3.149], [5.802, 5.052, 8.454], [8.47, 7.04, 7.708], [1.697, 0.554, 3.875], [1.914, 1.476, 0.947], [3.144, 1.774, 8.804], [6.517, 7.16, 1.37], [4.156, 0.526, 8.781], [2.72, 2.491, 7.397], [1.104, 6.112, 4.15], [2.923, 4.862, 2.759], [0.039, 8.519, 1.467], [0.988, 0.544, 7.34], [2.198, 8.118, 7.373], [8.064, 7.137, 2.141], [1.574, 3.661, 7.739], [4.8, 3.089, 2.091], [7.868, 3.818, 2.996], [8.779, 2.491, 2.514], [2.321, 7.499, 0.017], [1.175, 2.305, 6.714], [1.66, 8.75, 1.21], [4.194, 0.9, 4.474], [2.13, 7.226, 1.629], [2.524, 1.978, 5.706], [1.563, 5.84, 2.378], [3.738, 2.89, 4.635], [3.351, 4.1, 7.227], [2.392, 3.517, 3.884], [5.872, 3.29, 8.404], [1.479, 6.025, 0.667], [0.255, 2.037, 0.648], [8.345, 8.678, 3.025], [4.284, 5.854, 3.483], [3.396, 4.692, 4.44], [6.098, 2.686, 1.055], [2.626, 8.322, 2.818], [1.818, 5.147, 6.91], [7.568, 2.154, 6.751], [3.253, 5.308, 6.012], [6.078, 5.602, 1.122], [6.367, 4.064, 2.191], [1.207, 2.957, 1.643], [8.47, 6.288, 4.715], [1.294, 2.323, 3.352], [6.705, 7.88, 2.959], [2.514, 8.27, 5.733], [2.278, 0.353, 8.611], [1.969, 4.489, 1.328], [5.23, 1.625, 6.615], [4.339, 4.214, 8.475], [0.672, 7.621, 5.009], [0.652, 3.991, 6.347], [0.69, 3.742, 0.192], [6.957, 4.246, 0.504], [8.279, 8.822, 7.553], [8.776, 5.826, 3.022], [4.456, 4.1, 5.599], [1.266, 6.526, 7.777], [1.162, 3.047, 5.014], [6.846, 0.666, 2.993], [0.631, 7.931, 6.699], [8.002, 7.582, 0.4], [4.479, 2.731, 0.437], [2.583, 1.071, 2.468], [5.57, 6.96, 4.091], [3.943, 2.666, 6.304], [4.852, 4.972, 2.16], [3.866, 7.548, 3.679], [5.888, 5.239, 3.821], [1.719, 4.877, 5.132], [8.574, 2.717, 4.288], [8.897, 6.076, 0.021], [4.532, 5.564, 0.496], [8.036, 0.586, 0.344], [3.678, 4.173, 1.151], [4.163, 0.217, 2.86], [6.589, 1.322, 4.508]], "H": [[7.655, 6.463, 7.097], [5.829, 8.824, 7.681], [5.041, 6.876, 6.176], [8.218, 4.447, 7.967], [8.22, 5.559, 5.589], [8.062, 3.996, 4.245], [8.433, 4.202, 6.459], [6.097, 5.72, 7.529], [4.301, 8.583, 0.577], [8.762, 4.628, 2.531], [4.036, 6.612, 0.218], [4.334, 8.683, 7.017], [8.766, 0.55, 4.838], [7.383, 8.908, 6.775], [6.633, 7.691, 0.229], [5.883, 0.291, 0.829], [6.395, 3.566, 5.131], [3.646, 6.389, 6.239], [6.38, 4.962, 5.911], [6.693, 7.047, 5.904], [5.689, 8.368, 5.57]], "N": [[5.877, 4.446, 5.187], [8.38, 4.597, 0.022], [7.665, 1.988, 5.218], [2.711, 0.659, 5.069], [5.756, 7.294, 5.573], [6.294, 2.49, 7.229], [4.949, 0.373, 7.542], [5.445, 0.956, 5.269], [0.319, 8.866, 4.195]]}}, "structure_relaxed_by_dft": {"cubic_cell_side_angstrom": 8.948, "positions_angstrom": {"B": [[8.771, 1.586, 7.86], [8.218, 1.045, 1.973], [5.624, 8.838, 2.044], [6.666, 1.203, 1.318], [7.202, 6.427, 3.68], [2.303, 7.346, 4.356], [4.001, 2.032, 3.211], [5.764, 5.087, 8.449], [8.439, 7.055, 7.679], [1.745, 0.406, 3.947], [1.921, 1.479, 0.969], [3.176, 1.762, 8.847], [6.524, 7.214, 1.326], [4.165, 0.485, 8.785], [2.721, 2.473, 7.431], [1.106, 6.093, 4.153], [2.858, 4.839, 2.748], [0.088, 8.501, 1.49], [1.035, 0.514, 7.338], [2.182, 8.083, 7.404], [8.053, 7.132, 2.118], [1.549, 3.613, 7.706], [4.804, 3.102, 2.129], [7.883, 3.854, 3.015], [8.808, 2.51, 2.541], [2.391, 7.495, 0.039], [1.171, 2.272, 6.701], [1.753, 8.813, 1.301], [4.224, 0.811, 4.505], [1.944, 7.264, 1.68], [2.529, 1.942, 5.735], [1.48, 5.818, 2.362], [3.744, 2.879, 4.682], [3.327, 4.097, 7.233], [2.441, 3.489, 3.817], [5.859, 3.309, 8.384], [1.51, 6.027, 0.609], [0.264, 2.028, 0.634], [8.367, 8.679, 3.033], [4.244, 5.867, 3.496], [3.392, 4.694, 4.438], [6.112, 2.724, 1.062], [2.631, 8.323, 2.826], [1.819, 5.12, 6.88], [7.585, 2.14, 6.732], [3.266, 5.302, 6.012], [6.071, 5.637, 1.118], [6.38, 4.084, 2.207], [1.148, 3.004, 1.572], [8.431, 6.279, 4.711], [1.334, 2.298, 3.352], [6.718, 7.909, 2.934], [2.561, 8.228, 5.753], [2.315, 0.367, 8.631], [1.946, 4.518, 1.248], [5.226, 1.634, 6.619], [4.306, 4.236, 8.488], [0.61, 7.579, 5.03], [0.673, 3.974, 6.294], [0.637, 3.719, 0.128], [6.944, 4.285, 0.495], [8.24, 8.835, 7.596], [8.72, 5.803, 3.007], [4.443, 4.112, 5.634], [1.255, 6.51, 7.723], [1.221, 3.005, 4.978], [6.866, 0.678, 2.996], [0.643, 7.929, 6.697], [8.003, 7.7, 0.321], [4.485, 2.744, 0.459], [2.546, 1.08, 2.526], [5.582, 6.965, 4.07], [3.943, 2.647, 6.333], [4.837, 4.992, 2.183], [3.866, 7.583, 3.701], [5.827, 5.254, 3.81], [1.718, 4.856, 5.117], [8.612, 2.688, 4.27], [8.922, 6.069, 8.9], [4.511, 5.572, 0.539], [8.089, 0.617, 0.346], [3.665, 4.166, 1.168], [4.172, 0.212, 2.872], [6.613, 1.308, 4.512]], "H": [[7.582, 6.505, 7.104], [5.885, 8.835, 7.703], [5.001, 6.871, 6.119], [8.183, 4.487, 7.901], [8.144, 5.51, 5.55], [8.067, 4.006, 4.253], [8.447, 4.158, 6.406], [6.056, 5.76, 7.527], [4.297, 8.547, 0.602], [8.72, 4.657, 2.45], [3.909, 6.636, 0.343], [4.407, 8.638, 7.021], [8.756, 0.58, 4.838], [7.321, 8.926, 6.84], [6.624, 7.657, 0.147], [5.977, 0.276, 0.814], [6.383, 3.542, 5.074], [3.627, 6.396, 6.243], [6.452, 4.941, 5.84], [6.661, 7.046, 5.913], [5.696, 8.396, 5.577]], "N": [[5.88, 4.432, 5.161], [8.356, 4.619, 8.91], [7.688, 1.98, 5.203], [2.756, 0.622, 5.125], [5.739, 7.314, 5.558], [6.317, 2.504, 7.226], [4.982, 0.348, 7.563], [5.473, 0.943, 5.285], [0.314, 8.865, 4.23]]}}, "run_times": ["melt and quenches on learned NEPs in LAMMPS, and an anneal on PET-MAD-S 1.6, 6 runs (112 to 114 atoms): 7,061 to 7,280 s each on 4 vCPUs (AMD EPYC).", "r²SCAN+rVV10 relaxation in VASP, 6 runs (112 to 114 atoms): 571 to 1,601 s each on 16 vCPUs (AMD EPYC, Intel Xeon).", "r²SCAN response to a field in VASP, 2 runs (112 atoms): 939 to 1,487 s each on 16 vCPUs (AMD EPYC).", "r²SCAN+rVV10 force constants in VASP, with no result: 377 s on 16 vCPUs (AMD EPYC).", "r²SCAN+rVV10 elastic constants in VASP, 6 runs (112 to 114 atoms): 494 to 1,246 s each on 16 vCPUs (AMD EPYC, Intel Xeon).", "HSE06 levels in VASP, 4 runs (112 to 114 atoms): 45 to 60 s each on 16 vCPUs (AMD EPYC, Intel Xeon).", "r²SCAN optical spectrum in VASP, 4 runs (112 to 114 atoms): 160 to 330 s each on 16 vCPUs (AMD EPYC, Intel Xeon).", "r²SCAN response to a field in VASP, with no result, 2 runs: 2,132 to 2,172 s each on 16 vCPUs (AMD EPYC, Intel Xeon).", "r²SCAN+rVV10 force constants in VASP (112 atoms): 452 s on 16 vCPUs (Intel Xeon)."]}